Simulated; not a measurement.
{"formula": "AgC3O4N", "space_group": "Pbca", "property": "relaxed structure and formation energy", "method": {"name": "r²SCAN", "program": "dft", "known_error": "On oxides and halides in our tests, it missed measured formation enthalpies by 0.07 eV per atom and volumes by 1% on average. Its competing phases and elements may have used any of our builds. Put on one zero, their energies agreed within 0.13 meV per atom in nine of ten, but about one magnetic run in fifty ended in another state."}, "notes": ["A learned potential took the relaxation's first steps, and DFT finished it. No distortion of lower symmetry was looked for, except any that an order of spins or orbitals brings, so the crystal may be unstable against one.", "The hull is built from a list of measured and predicted phases of these elements, in the same method. Most of those were relaxed by a learned potential and then loosely by DFT, which in a few left the potential's cell as it was.", "In our tests the cohesive energies of 22 transition metals missed by 0.4 eV per atom on average, and a compound carries its elements' errors in proportion.", "A label such as C1 counts that element's sites, in the structure's order.", "The formation energy is relative to fcc Ag, graphite, O₂ molecules and N₂ molecules.", "Our list of phases has no other structure of this formula, so none was compared.", "r²SCAN puts Cu's and Ag's filled d levels too high, so such a compound's gap is typically 0.8 to 1.5 eV too narrow, and can close."], "structure": {"cell": {"a": 7.051, "b": 15.008, "c": 7.672}, "sites": [["Ag", "8c", 0.0802, 0.2083, 0.1002], ["C", "8c", 0.0145, 0.5956, 0.0377], ["C", "8c", 0.0707, 0.0296, 0.3304], ["C", "8c", 0.0768, 0.5628, 0.8742], ["O", "8c", 0.0155, 0.6748, 0.0843], ["O", "8c", 0.1312, 0.6089, 0.5929], ["O", "8c", 0.1366, 0.0616, 0.1959], ["O", "8c", 0.2319, 0.6928, 0.8045], ["N", "8c", 0.1504, 0.6234, 0.7502]], "relaxed_in": "r²SCAN", "before_relaxation": {"source": "a measured one from the Crystallography Open Database", "space_group": "Pbca", "cell": {"a": 6.987, "b": 15.128, "c": 7.695}, "sites": [["Ag", "8c", 0.0831, 0.2083, 0.1058], ["C", "8c", 0.015, 0.5957, 0.0383], ["C", "8c", 0.0698, 0.0288, 0.3299], ["C", "8c", 0.0777, 0.5626, 0.8757], ["O", "8c", 0.0158, 0.6742, 0.0849], ["O", "8c", 0.1324, 0.6077, 0.5939], ["O", "8c", 0.1331, 0.06, 0.1939], ["O", "8c", 0.2347, 0.6911, 0.8051], ["N", "8c", 0.1534, 0.6263, 0.7458]]}}, "values": {"formation_energy_eV_per_atom": -0.298, "energy_above_hull_meV_per_atom": 613, "cohesive_energy_eV_per_atom": 4.95, "band_gap_eV": 1.32, "gap_is_direct": true, "least_direct_gap_eV": 1.32, "density_g_per_cm3": 3.63, "volume_Å3_per_atom": 11.28, "magnetic_order": "none", "dimensions_of_bonding": 3, "is_polar": false, "nearest_neighbours_Å": {"C–O": 1.23, "O–N": 1.23, "C–N": 1.41, "Ag–O": 2.35}, "neighbours": {"Ag": "8 O at 2.35 to 2.90 Å [1 more O at 3.42 Å]", "C1 and C2": "1 O at 1.23 to 1.24 Å and 2 C at 1.42 to 1.54 Å", "C3": "1 N at 1.41 Å and 2 C at 1.42 and 1.43 Å", "O1": "1 C at 1.24 Å and 3 Ag (1 at 2.35, 1 at 2.56 and 1 at 2.90 Å)", "O2": "1 N at 1.23 Å and 1 Ag at 2.58 Å (N–O–Ag 122°)", "O3": "1 C at 1.23 Å and 1 Ag at 2.35 Å (C–O–Ag 124°)", "O4": "1 N at 1.26 Å and 3 Ag (1 at 2.53, 1 at 2.64 and 1 at 2.75 Å)", "N": "2 O at 1.23 and 1.26 Å (121° apart) and 1 C at 1.41 Å"}, "shortest_distances_of_other_pairs_Å": {"Ag–C": 3.2, "Ag–N": 3.22}, "lowest_mixture_of_other_formulas": [{"formula": "CO2", "space_group": "Pa-3", "share_of_atoms": 0.667, "formation_energy_eV_per_atom": -1.365, "structure_is_from": "the Materials Project"}, {"formula": "N2", "space_group": "Pa-3", "share_of_atoms": 0.111, "formation_energy_eV_per_atom": -0.016, "structure_is_from": "the Materials Project"}, {"formula": "Ag", "share_of_atoms": 0.111}, {"formula": "C", "share_of_atoms": 0.111}], "energy_above_that_mixture_meV_per_atom": 613}, "measured": ["Measured at an unlisted temperature: a = 6.987 Å, b = 15.128 Å and c = 7.695 Å (CrystEngComm, 2019; COD 7232565). The relaxed volume is 0.2% smaller. In the measured cell, the relaxed fractional coordinates put every atom within 0.06 Å of its measured place. One C atom's nearest N in the measured crystal lies at 1.49 Å, and in the relaxed one those two lie 1.41 Å apart. Either the calculation or the measurement may be at fault, since published coordinates are often much less sure than the cell.", "Measured: volume 11.30 Å³/atom (293 K, diffraction)."], "notes_on_the_results": {"notes": ["Its formula gives only the ratio of its atoms. Judged by their distances, some form C6N2O8 groups.", "Through its 8 O, Ag shares edges with 6 Ag. That count leaves out C and N.", "No moments survive from a start with parallel spins.", "The band gap is direct, at Γ."]}, "run_times": {"relaxation_and_ground_state": ["The learned potential PET-MAD, first guess at the structure, which DFT may not use (72 atoms): 32 s on 4 vCPUs (Intel Xeon).", "r²SCAN single point, 2 runs (72 atoms): 27 s (48 k-points) and 35 s (18 k-points, spin-polarised) on 16 vCPUs (AMD EPYC).", "r²SCAN relaxation (72 atoms, 18 k-points, 9 steps): 37 s on 16 vCPUs (AMD EPYC).", "r²SCAN single point with band energies, 2 runs (72 atoms, 18 k-points): 26 s (bands at 4 k-points) and 28 s (bands at 22 k-points) on 16 vCPUs (AMD EPYC).", "Together these used 43 vCPU-minutes."]}}